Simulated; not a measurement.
{"formula": "NbTe2", "space_group": "P-3m1", "property": "a calculation that gave no result", "of": {"calculation": "the spins' linear response", "settings": {"transition": "Néel", "functional": "r2SCAN"}}, "method": {"name": "the spins' linear response, for the crystal as relaxed in r²SCAN+rVV10", "program": "dft"}, "notes": ["The remaining notes are on the crystal's structure and ground state.", "A real form can lie above another if it is made at high pressure or temperature. DFT can also misrank two forms, as r²SCAN puts rutile above anatase, and hcp Co above bcc."], "caution": "The crystal's structure or ground state is in some doubt; see the notes after the results.", "structure": {"cell": {"a": 3.696, "c": 6.896}, "sites": [["Nb", "1a", 0, 0, 0], ["Te", "2d", "1/3", "2/3", 0.263]], "relaxed_in": "r²SCAN+rVV10", "starting_structure": "a calculated one from the Materials Project"}, "ground_state": {"method": "r²SCAN+rVV10", "program": "dft", "energy_above_hull_meV_per_atom": 33, "magnetic_order": "antiferromagnetic", "kind_of_order_is_decided_in_this_method": false}, "notes_on_the_results": {"notes": ["The calculation in r²SCAN gave no ordering temperature. The response couldn't be completed, as happens where a moment dies on the finer mesh or the state is unstable, so there are no values.", "The remaining notes are on the crystal's structure and ground state.", "The crystal lies 33 meV per atom above another structure of this formula, a measured one (COD 2310357) in space group C2/m.", "The magnetic order is undecided, since the lowest states are too close to rank with confidence. Only some starts reach its moments, and DFT often gives such a metal moments that the real one lacks, so this one's may not be real."]}, "run_times": {"this_calculation": ["r²SCAN single point (6 atoms, 144 k-points, spin-polarised, light settings): 8 s on 4 vCPUs (AMD EPYC).", "r²SCAN single point with exchange couplings, stopped by an error (6 atoms, 676 k-points, spin-polarised): 16 s on 16 vCPUs (AMD EPYC).", "Together these used 4.8 vCPU-minutes."]}}